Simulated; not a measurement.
{"formula": "Mg3Al4", "space_group": "R-3m", "property": "Bader charges", "method": {"name": "r²SCAN, with Bader's analysis of the density", "program": "our DFT code", "known_error": "In our tests on over 100 crystals, our DFT code's and VASP's mean charges of an element differed by 0.01 e in the median, and by about 0.3 e at most, in perchlorates, where our DFT code's match a calculation with all the electrons."}, "notes": ["Sites are numbered by element in the order of the structure's list, and are given only where an element's atoms differ by 0.05 e or more.", "A Bader charge is not an oxidation state: in a salt it's usually smaller, and in an alloy it also counts how the atoms share the space.", "Our own script averages the atoms' charges, and gives any maximum of the density on a bond between two like atoms of a non-metal or metalloid to those atoms.", "Electrons between the atoms, as in an electride, count as an atom's unless the density has a maximum there."], "values": {"mean_charges_e": {"Mg": 1.49, "Al": -1.12}, "charges_of_unlike_sites_e": {"Mg1": 1.44, "Mg2": 1.52, "Al1": -0.74, "Al2": -1.5}, "mean_basin_volumes_Å3": {"Mg": 7.1, "Al": 28.4}}, "structure": {"cell": {"a": 4.656, "c": 21.553}, "sites": [["Mg", "3a", 0, 0, 0], ["Mg", "6c", 0, 0, 0.4309], ["Al", "6c", 0, 0, 0.1701], ["Al", "6c", 0, 0, 0.2987]], "relaxed_in": "r²SCAN", "starting_structure": "a calculated one from the Open Quantum Materials Database"}, "ground_state": {"method": "r²SCAN", "program": "our DFT code", "energy_above_hull_meV_per_atom": 98, "magnetic_order": "none"}, "run_times": {"this_property": ["Our DFT code, r²SCAN single point with Bader charges (7 atoms, 864 k-points): 12 s on 4 vCPUs (Intel Xeon)."]}}